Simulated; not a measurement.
{"formula": "SrCuAl2", "space_group": "R3m", "property": "Bader charges", "method": {"name": "r²SCAN, with Bader's analysis of the density", "program": "our DFT code", "known_error": "In our tests on over 100 crystals, our DFT code's and VASP's mean charges of an element differed by 0.01 e in the median, and by about 0.3 e at most, in perchlorates, where our DFT code's match a calculation with all the electrons."}, "notes": ["Sites are numbered by element in the order of the structure's list, and are given only where an element's atoms differ by 0.05 e or more.", "A Bader charge is not an oxidation state: in a salt it's usually smaller, and in an alloy it also counts how the atoms share the space.", "Our own script averages the atoms' charges, and gives any maximum of the density on a bond between two like atoms of a non-metal or metalloid to those atoms.", "Electrons between the atoms, as in an electride, count as an atom's unless the density has a maximum there."], "values": {"mean_charges_e": {"Sr": 1.32, "Cu": -2.02, "Al": 0.35}, "charges_of_unlike_sites_e": {"Al1": 0.54, "Al2": 0.16}, "mean_basin_volumes_Å3": {"Sr": 22.1, "Cu": 27.7, "Al": 21.0}}, "structure": {"cell": {"a": 4.273, "c": 17.411}, "sites": [["Sr", "3a", 0, 0, 0], ["Cu", "3a", 0, 0, 0.1838], ["Al", "3a", 0, 0, 0.5287], ["Al", "3a", 0, 0, 0.8015]], "relaxed_in": "r²SCAN", "starting_structure": "a calculated one from the Alexandria database"}, "ground_state": {"method": "r²SCAN", "program": "our DFT code", "energy_above_hull_meV_per_atom": 56, "magnetic_order": "none"}, "notes_on_the_results": {"notes": ["The remaining notes are on the crystal's structure and ground state.", "The crystal lies 56 meV per atom above another structure of this formula, one built by analogy with a form of MgCuAl₂, in space group Cmcm."]}, "run_times": {"this_property": ["Our DFT code, r²SCAN single point with Bader charges (4 atoms, 2,560 k-points): 40 s on 4 vCPUs (Intel Xeon)."]}}